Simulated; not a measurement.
{"formula": "SrCaVF6", "space_group": "P-31c", "property": "surface energy and band edges", "of": {"face": "(0 0 0 1)", "termination": "half a plane of Sr, with 3 F at 1.42 Å beneath it as cut"}, "method": {"name": "r²SCAN+U (U = 1 eV on V) on a slab", "program": "dft"}, "notes": ["The cut leaves half of one plane on each side, and a face that ends in a whole plane can have very different values.", "The cut breaks 10.8 Sr–F (2.44 Å) bonds per nm², for the two new faces together.", "With a U, the d or f electrons at a face may have several states, and no other was sought.", "The slab is bare and stoichiometric. A learned potential (PET-OMat) chose its cut and starting positions, from which r²SCAN+U relaxed it, with its middle held.", "The remaining notes are on the crystal's structure and ground state.", "In our tests on five chlorides and bromides, the gap in r²SCAN with a U was up to 1.5 eV too narrow. We have tested no fluoride, whose gap may be several eV too narrow.", "r²SCAN+U can choose the wrong magnetic order, or give one to a crystal that really has none."], "caution": "Some of these results are doubtful; see the notes after them.", "values": {"surface_energy_J_per_m2": null, "ionisation_energy_eV": null, "electron_affinity_eV": null}, "structure": {"cell": {"a": 5.668, "c": 10.229}, "sites": [["Sr", "2b", 0, 0, 0], ["Ca", "2c", "1/3", "2/3", 0.25], ["V", "2d", "2/3", "1/3", 0.25], ["F", "12i", 0.0212, 0.3603, 0.6385]], "relaxed_in": "r²SCAN+U (U = 1 eV on V)", "starting_structure": "a calculated one from the Alexandria database", "slab": {"atoms": 72, "thickness_A": 20.5, "surface_cell": {"a": 5.67, "b": 9.82, "gamma": 90.0}}}, "ground_state": {"method": "r²SCAN+U", "program": "dft", "energy_above_hull_meV_per_atom": 74, "magnetic_order": "ferromagnetic", "kind_of_order_is_decided_in_this_method": false}, "notes_on_the_results": {"notes": ["More than 3.5 Å below the face, neighbouring atoms move 0.6 Å against each other as the slab relaxes, so it may no longer be a piece of this crystal. So its figures are unreliable, and none is given as a value.", "The remaining notes are on the crystal's structure and ground state.", "The magnetic order is undecided, since the lowest states are too close to rank with confidence.", "The gap depends on the order: in r²SCAN+U and on the same k-points, another state, with opposed spins and no net moment, has a gap that is 0.11 eV wider."], "on_the_method": {"known_error": "None applies, since it gives no value."}}, "run_times": {"this_property": ["The learned potential PET-OMat, first guess at the structure, which DFT may not use (18 atoms): 9 s on 4 vCPUs (AMD EPYC).", "The learned potential PET-OMat, screening and relaxations of candidate slabs, 4 runs: from 59 s (at most 96 atoms, 1 face) to 6.5 min (at most 96 atoms, 12 faces) on 16 vCPUs, summing to 12 min.", "r²SCAN+U relaxation in a fixed cell, 8 runs (6 k-points, spin-polarised, cell with vacuum): from 38 s (54 atoms, 6 steps) to 8.2 min (72 atoms, 11 steps) on 16 vCPUs, summing to 16 min.", "r²SCAN+U single point, 12 runs (spin-polarised): from 23 s (36 atoms, 36 k-points) to 1.8 min (90 atoms, 8 k-points, cell with vacuum) on 16 vCPUs, summing to 10 min.", "r²SCAN+U single point, 2 runs (18 atoms, spin-polarised): 21 s (40 k-points) and 28 s (56 k-points) on 4 vCPUs (AMD EPYC).", "r²SCAN+U single point with band energies, 4 runs (bands at 22 k-points, spin-polarised, cell with vacuum): from 3.4 min (72 atoms, 12 k-points) to 5.8 min (90 atoms, 8 k-points) on 16 vCPUs (AMD EPYC), summing to 19 min.", "r²SCAN+U single point with band energies (18 atoms, 32 k-points, bands at 1 k-point, spin-polarised): 20 s on 4 vCPUs (AMD EPYC).", "HSE06 single point, 4 runs (spin-polarised): from 22 s (18 atoms, 32 k-points) to 4.4 min (54 atoms, 6 k-points, cell with vacuum) on 16 vCPUs, summing to 12 min.", "Together these used 18 vCPU-hours.", "These runs were for 4 cuts of its faces together."]}}